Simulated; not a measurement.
{"formula": "YPtIn4", "space_group": "Cmcm", "property": "plasma frequency and Fermi velocity", "method": {"name": "r²SCAN", "program": "The DFT code and BoltzTraP2 26.3.1", "known_error": "In our tests on 28 metals, its plasma frequencies missed the measured ones by 13% in the median and were mostly too high, most of all in the magnets Fe and FeSn, at 1.7 and 2.6 times the measured."}, "notes": ["BoltzTraP2 interpolated the bands from 941 irreducible k-points. The sums over the Fermi surface are at 300 K, without spin–orbit coupling. The plasma frequency is Drude's, unscreened. All electrons are taken to have one mean free path λ, which isn't calculated. Correlations that make electrons heavier are left out."], "values": {"plasma_frequency_eV": 4.08, "rms_fermi_velocity_1e5_m_per_s": 8.07, "resistivity_times_mean_free_path_1e-16_ohm_m2": 25.0, "lowest_plasma_frequency_eV": 3.09, "highest_plasma_frequency_eV": 5.02, "resistivity_times_mean_free_path_along_best_axis_1e-16_ohm_m2": 16.7, "resistivity_times_mean_free_path_along_worst_axis_1e-16_ohm_m2": 43.9}, "structure": {"cell": {"a": 4.406, "b": 16.37, "c": 7.666}, "sites": [["Y", "4c", 0, 0.3713, 0.25], ["Pt", "4c", 0, 0.73, 0.25], ["In", "4a", 0, 0, 0], ["In", "4c", 0, 0.5633, 0.25], ["In", "8f", 0, 0.1813, 0.05]], "relaxed_in": "r²SCAN", "starting_structure": "a calculated one from the Alexandria database"}, "ground_state": {"method": "r²SCAN", "program": "dft", "energy_above_hull_meV_per_atom": 39, "magnetic_order": "none"}, "notes_on_the_results": {"notes": ["The plasma frequency is 5.02 eV along a, 3.89 along c and 3.09 along b, with a root mean square of 4.08. On their own k-mesh, these sums have 0.22 states per eV and atom at the Fermi level.", "The resistivity times λ is 16.7 × 10⁻¹⁶ Ω m² along a, 26.6 along c and 43.9 along b, with a harmonic mean of 25.0."]}, "run_times": {"this_property": ["r²SCAN single point with band energies, 7 runs (12 atoms, 162 k-points): from 10 s (bands at 64 k-points) to 38 s (bands at 941 k-points) on 16 vCPUs (AMD EPYC), summing to 2.4 min.", "BoltzTraP2, band interpolation and Boltzmann transport, 4 runs (12 atoms, 7 bands): from 6 s (64 irreducible k-points) to 11 s (941 irreducible k-points) on 4 vCPUs (AMD EPYC), summing to 33 s.", "Together these used 41 vCPU-minutes."]}}